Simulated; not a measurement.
{"formula": "ZrRh4Zn2Sn", "space_group": "P4/mmm", "property": "electric field gradients and quadrupole couplings", "method": {"name": "r²SCAN", "program": "dft", "known_error": "In our tests on 74 crystals, 83 quadrupole couplings of various elements lay typically 10% from the measured ones, and within 25% four times in five, though small ones can be far off."}, "notes": ["The gradients are for atoms at rest. Vzz is the tensor's principal value of largest size. A coupling is the size of eQVzz/h, for the isotope's tabulated quadrupole moment Q (Stone, IAEA, INDC(NDS)-0833, 2021). A site's number counts its element's sites in the structure's order.", "Spin–orbit coupling is left out, which can move the gradients at and beside Sn. In our tests it moved some heavy elements' by next to nothing, and Bi's in Bi₂Se₃ by over half."], "caution": "Some of these results are doubtful; see the notes after them.", "values": {"sites": {"Zr": {"Vzz_1e21_V_per_m2": 1.5, "asymmetry": 0.0, "isotope": "91Zr", "quadrupole_coupling_size_MHz": 6.39, "highest_NQR_line_MHz": 1.92}, "Rh": {"Vzz_1e21_V_per_m2": -3.55, "asymmetry": 0.07}, "Zn1": {"Vzz_1e21_V_per_m2": -1.76, "asymmetry": 0.0, "Vzz_axis": "along c", "isotope": "67Zn", "quadrupole_coupling_size_MHz": 5.18, "highest_NQR_line_MHz": 1.55}, "Zn2": {"Vzz_1e21_V_per_m2": 1.62, "asymmetry": 0.0, "Vzz_axis": "along c", "isotope": "67Zn", "quadrupole_coupling_size_MHz": 4.78, "highest_NQR_line_MHz": 1.43}, "Sn": {"Vzz_1e21_V_per_m2": -2.02, "asymmetry": 0.0}}}, "structure": {"cell": {"a": 4.308, "c": 6.513}, "sites": [["Zr", "1a", 0, 0, 0], ["Rh", "4i", 0, 0.5, 0.2553], ["Zn", "1b", 0, 0, 0.5], ["Zn", "1c", 0.5, 0.5, 0], ["Sn", "1d", 0.5, 0.5, 0.5]], "relaxed_in": "r²SCAN", "starting_structure": "a calculated one from the Open Quantum Materials Database"}, "ground_state": {"method": "r²SCAN", "program": "dft", "energy_above_hull_meV_per_atom": 0, "magnetic_order": "none"}, "notes_on_the_results": {"notes": ["At Zr, Rh and Sn, a coarser mesh of k-points may change the gradient by up to a quarter, or by 0.04 × 10²¹ V/m² where it is small."]}, "run_times": {"this_property": ["r²SCAN single point with electric field gradients (8 atoms, 3,200 k-points): 16 s on 16 vCPUs (AMD EPYC).", "r²SCAN single point with electric field gradients (8 atoms, 1,536 k-points): 28 s on 4 vCPUs (AMD EPYC).", "Together these used 6.1 vCPU-minutes."]}}